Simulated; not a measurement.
{"formula": "Lu2PoS2", "space_group": "Immm", "property": "effective masses", "method": {"name": "r²SCAN+rVV10 without spin–orbit coupling or phonons, as the bare bands' conductivity masses, averaged over each edge's carriers at 300 K", "program": "The DFT code and BoltzTraP2 26.3.1", "known_error": "Without spin–orbit coupling, masses in compounds of Tl, Pb, Bi, Po or At can be far off, and in our tests on two lead chalcogenides were about four times the measured ones or more."}, "notes": ["A carrier's mass is the harmonic mean over directions.", "The distance to the next band is the least at one k-point, among the states within 0.1 eV of the edge.", "Spin–orbit coupling on its heavy atoms can change the masses markedly.", "Coordinates of k are in the reciprocal axes of the conventional cell.", "The remaining notes are on the crystal's structure and ground state.", "Nearly all the compounds of Po from which the hull is built are copies of like elements' compounds, so a missing competing phase is likelier than usual.", "Without spin–orbit coupling, the gap in r²SCAN+rVV10 of a compound of Pb, Bi or Po can be far wider than the real one, as it is in PbTe and Bi₂Te₃.", "With spin–orbit coupling a gap in r²SCAN+rVV10 is usually too narrow, so it needn't be nearer the real one than the gap without."], "structure": {"cell": {"a": 4.111, "b": 5.235, "c": 13.282}, "sites": [["Lu", "4i", 0, 0, 0.1706], ["Po", "2b", 0, 0.5, 0.5], ["S", "4j", 0.5, 0, 0.2988]], "relaxed_in": "r²SCAN+rVV10", "starting_structure": "a guess, made by putting other elements into another crystal's structure, with its cell estimated from like compounds, by learned potentials and a fit to DFT's volumes"}, "values": {"electron_mass_mₑ": 0.58, "electron_masses_by_direction_mₑ": {"along c": 0.39, "along a": 0.76, "along b": 0.77}, "electron_density_of_states_mass_mₑ": 1.0, "effective_density_of_conduction_states_at_300_K_per_cm3": 2.6e+19, "conduction_bottom_at": "near k = (0.28, 0, 1)", "distance_to_the_next_conduction_band_eV": 0.55, "hole_mass_mₑ": 0.31, "hole_masses_by_direction_mₑ": {"along a": 0.13, "along c": 0.76, "along b": 1.5}, "hole_density_of_states_mass_mₑ": 0.49, "effective_density_of_valence_states_at_300_K_per_cm3": 8.6e+18, "valence_top_at": "Γ", "distance_to_the_next_valence_band_eV": 0.5}, "ground_state": {"method": "r²SCAN+rVV10", "program": "dft", "energy_above_hull_meV_per_atom": 21, "magnetic_order": "none"}, "run_times": {"this_property": ["r²SCAN+rVV10 single point with band energies, 3 runs (5 atoms, 72 k-points): from 10 s (bands at 77 k-points) to 24 s (bands at 1 k-point) on 4 vCPUs, summing to 53 s.", "r²SCAN+rVV10 single point with band energies, 4 runs (5 atoms, 72 k-points): from 6 s (bands at 247 k-points) to 18 s (bands at 320 k-points) on 16 vCPUs, summing to 50 s.", "BoltzTraP2, band interpolation and Boltzmann transport (5 atoms, 3 bands, 687 irreducible k-points): 32 s on 4 vCPUs (AMD EPYC).", "Together these used 19 vCPU-minutes."]}}